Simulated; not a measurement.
{"material": "NbB₂ on Si(111)", "family": "metallic compounds on silicon and germanium", "design": {"semiconductor": "Si", "face": "(111)", "contact": "NbB2"}, "name": "NbB₂ on Si(111)", "semiconductor": "Si", "semiconductor_face": "(111)", "contact": "NbB2", "contact_structure": "AlB₂ type", "contact_space_group": "P6/mmm", "spin": "none, so any magnetic order is left out", "terminating_element": null, "segregated_element": null, "method": "Periodic cells of alternating semiconductor and contact, each with two interfaces and its own orientation of the contact, which takes the strain. The learned potential PET-MAD chose each cell's endings and arrangement. Our DFT code then relaxed all but the semiconductor's middle in r²SCAN (PAW, 480 eV). A barrier joins r²SCAN's Fermi level to the bulk's HSE06 band edges through the electrostatic potential in that middle, with spin–orbit coupling in the valence edge. It and the interface energy are means of the cell's two interfaces. The interface energy is against the bulk semiconductor and the strained contact, whose strain energy is the learned potential's, at the chemical potentials given, which are in the middle of any range that is left free, and against the pure element for any added atoms. That with no reservoir has each cell at the potentials that favour it least, of those that the two crystals allow. A relaxation has settled once its forces are under 0.12 eV/Å and the next step promises under 0.03 eV, or once they are under 0.35 eV/Å and two steps have gained under 0.03 eV.", "check_against_measurements": {"summary": "This method failed its comparison with measurements on such contacts. Against published barriers of 12 compound contacts on Si and Ge, half of them sputtered nitrides and most with one reading, it was 0.30 eV off (root mean square). The difference between two contacts was 0.36 eV off, which is worse than the 0.26 eV of predicting none, and had the right sign in only 7 of 18 pairs that differ by 0.2 eV or more. Three of the nitrides, including the worst miss, had an amorphous layer at the interface, which the calculation lacks, but it fails without them too. SiGe and interface energies are unchecked. So these values are this method's, and aren't known to be a real contact's.", "properties": {}}, "notes": ["with one cell, the barrier is that of the arrangement found, and another search could give a different one", "every interface is clean and at 0 K; the search lets the outer 3 to 4 Å of each crystal mix, which for a reactive metal can take up most or all of the contact, as that may be only 11 Å thick", "the search is short and can miss the lowest arrangement, and the barriers have no image lowering or band bending", "the k-mesh is shifted to leave out the zone's centre, so states at a band's very edge aren't sampled; a negative barrier means that the Fermi level lies in the band, and its size is rough", "VASP supplied the band edges' small steps from the k-mesh to the true extrema, and the spin–orbit shift"], "electron_barrier_eV": 0.62, "hole_barrier_eV": 0.5, "hse06_band_gap_eV": 1.12, "interface_energy_J_per_m2": 1.36, "interface_energy_with_no_reservoir_J_per_m2": 2.21, "values_are": "means over the cells", "cells_without_a_result": 0, "barrier_standard_error_eV": 0.14, "barrier_standard_error_is": "from the 0.14 eV by which such a contact's cells usually scatter", "chemical_potentials_against_the_elements_eV": {"Si": 0.0, "Nb": -1.13, "B": -0.57}, "cells": [{"contact_face": "(10-10)", "contact_strains_percent": [3.3, 0.2], "area_angstrom2": 64.1, "formula": "B60Nb36Si72", "electron_barrier_eV": 0.62, "hole_barrier_eV": 0.5, "interface_energy_J_per_m2": 1.36, "k_mesh": [4, 4, 1], "largest_force_eV_per_angstrom": 0.087, "relaxation_settled": true, "thickest_mixed_layer_angstrom": 0.0, "contact_atoms": 96, "contact_atoms_over_3.6_angstrom_from_the_semiconductors": 60, "structure_from_the_learned_potential": {"lattice_angstrom": [[0.0, 6.662, 0.0], [-9.616, -3.331, 0.0], [-1.831, -3.275, 37.216]], "species": ["Nb", "Nb", "Nb", "Nb", "Nb", "Nb", "B", "B", "B", "B", "B", "B", "B", "B", "B", "B", "B", "B", "Nb", "Nb", "Nb", "Nb", "Nb", "Nb", "Si", "Si", "Si", "Si", "Si", "Si", "Si", "Si", "Si", "Si", "Si", "Si", "Si", "Si", "Si", "Si", "Si", "Si", "Si", "Si", "Si", "Si", "Si", "Si", "Si", "Si", "Si", "Si", "Si", "Si", "Si", "Si", "Si", "Si", "Si", "Si", "Si", "Si", "Si", "Si", "Si", "Si", "Si", "Si", "Si", "Si", "Si", "Si", "Si", "Si", "Si", "Si", "Si", "Si", "Si", "Si", "Si", "Si", "Si", "Si", "Si", "Si", "Si", "Si", "Si", "Si", "Si", "Si", "Si", "Si", "Si", "Si", "Nb", "Nb", "Nb", "Nb", "Nb", "Nb", "B", "B", "B", "B", "B", "B", "B", "B", "B", "B", "B", "B", "Nb", "Nb", "Nb", "Nb", "Nb", "Nb", "B", "B", "B", "B", "B", "B", "B", "B", "B", "B", "B", "B", "Nb", "Nb", "Nb", "Nb", "Nb", "Nb", "B", "B", "B", "B", "B", "B", "B", "B", "B", "B", "B", "B", "Nb", "Nb", "Nb", "Nb", "Nb", "Nb", "B", "B", "B", "B", "B", "B", "B", "B", "B", "B", "B", "B"], "cartesian_positions_angstrom": [[-5.868, -1.687, -14.615], [-5.869, 1.648, -14.613], [-9.084, 1.647, -14.606], [-9.084, -1.686, -14.608], [-2.662, 1.647, -14.596], [-2.662, 4.977, -14.597], [-7.479, 3.308, -13.726], [-7.475, -0.02, -13.715], [-4.263, 3.308, -13.708], [-4.271, -0.02, -13.702], [-1.058, 3.309, -13.689], [-1.072, -0.022, -13.689], [-5.867, 3.311, -12.827], [-9.084, 3.312, -12.814], [-2.656, 3.311, -12.801], [-5.873, -0.023, -12.8], [-9.066, -0.021, -12.794], [-2.671, -0.021, -12.788], [-7.47, -1.717, -12.046], [-7.47, 1.676, -12.031], [-4.273, 4.96, -12.019], [-4.274, 1.661, -12.006], [-1.056, 1.643, -11.98], [-1.053, 4.976, -11.978], [-5.862, 3.318, -10.597], [-5.948, -0.021, -10.629], [-9.087, 3.315, -10.581], [-2.617, 3.313, -10.572], [-8.888, -0.029, -10.564], [-2.775, -0.028, -10.563], [-7.764, -0.029, -8.316], [-3.734, -0.026, -8.292], [-2.005, 3.313, -8.242], [-5.783, 3.324, -8.234], [-9.542, 3.314, -8.236], [-5.754, 1.07, -7.538], [-0.04, 4.426, -7.468], [-1.868, 1.103, -7.453], [-3.87, 4.443, -7.443], [-7.678, -2.216, -7.44], [-7.693, -2.221, -5.104], [-3.846, 4.442, -5.104], [-5.77, 1.11, -5.104], [0.0, 4.442, -5.104], [-1.923, 1.11, -5.104], [-5.77, -1.11, -4.318], [-1.923, 5.552, -4.318], [-3.846, 2.221, -4.318], [-7.693, 2.221, -4.318], [0.0, 2.221, -4.318], [-5.77, -1.11, -1.963], [-1.923, 5.552, -1.963], [-3.846, 2.221, -1.963], [-7.693, 2.221, -1.963], [0.0, 2.221, -1.963], [-3.846, 0.0, -1.178], [0.0, 6.662, -1.178], [-1.923, 3.331, -1.178], [-5.77, 3.331, -1.178], [-7.693, 0.0, -1.178], [-3.846, 0.0, 1.178], [0.0, 6.662, 1.178], [-1.923, 3.331, 1.178], [-5.77, 3.331, 1.178], [-7.693, 0.0, 1.178], [-1.923, 1.11, 1.963], [-7.693, -2.221, 1.963], [0.0, 4.442, 1.963], [-3.846, 4.442, 1.963], [-5.77, 1.11, 1.963], [-1.923, 1.11, 4.318], [-7.693, -2.221, 4.318], [0.0, 4.442, 4.318], [-3.846, 4.442, 4.318], [-5.77, 1.11, 4.318], [0.0, 2.221, 5.104], [-5.77, -1.11, 5.104], [-7.693, 2.221, 5.104], [-1.923, 5.552, 5.104], [-3.846, 2.221, 5.104], [-7.702, 2.223, 7.439], [-1.889, 5.558, 7.448], [-3.897, 2.225, 7.447], [-5.753, -1.08, 7.5], [-0.032, 2.252, 7.499], [-9.578, 3.349, 8.234], [-5.825, 3.348, 8.234], [-2.032, 3.354, 8.258], [-3.755, 0.022, 8.26], [-7.703, 0.045, 8.338], [-2.831, 3.36, 10.562], [-2.955, 0.03, 10.561], [-6.291, 0.044, 10.586], [-9.109, 0.044, 10.589], [-9.298, 3.35, 10.594], [-6.1, 3.349, 10.594], [-1.276, 1.693, 11.979], [-4.511, 5.024, 11.978], [-1.28, 5.031, 11.987], [-4.508, 1.701, 11.988], [-7.701, -1.671, 12.039], [-7.702, 1.734, 12.061], [-2.889, 3.363, 12.784], [-2.901, 0.033, 12.784], [-6.109, 0.033, 12.795], [-9.296, 0.033, 12.796], [-6.093, 3.364, 12.822], [-9.313, 3.364, 12.822], [-1.302, 0.034, 13.688], [-4.49, 3.365, 13.689], [-1.29, 3.362, 13.687], [-4.502, 0.03, 13.687], [-7.703, 0.029, 13.718], [-7.704, 3.367, 13.734], [-2.896, 5.032, 14.585], [-2.895, 1.7, 14.585], [-9.313, -1.632, 14.608], [-9.314, 1.702, 14.609], [-6.094, -1.632, 14.608], [-6.093, 1.702, 14.61], [-7.704, 0.032, 15.501], [-7.704, 3.365, 15.51], [-1.297, 3.364, 15.488], [-1.299, 0.033, 15.491], [-4.493, 3.364, 15.491], [-4.496, 0.032, 15.488], [-9.309, 0.033, 16.387], [-9.311, 3.365, 16.389], [-2.895, 3.365, 16.38], [-2.897, 0.034, 16.38], [-6.097, 3.365, 16.39], [-6.098, 0.033, 16.387], [-1.296, 1.701, 17.273], [-1.296, 5.033, 17.273], [-4.495, 1.702, 17.273], [-4.495, 5.032, 17.274], [-7.703, 1.702, 17.278], [-7.703, -1.63, 17.278], [-9.309, 0.033, 18.162], [-9.31, 3.365, 18.164], [-2.896, 3.365, 18.16], [-2.897, 0.034, 18.16], [-6.098, 3.365, 18.164], [-6.099, 0.033, 18.163], [-1.296, 3.365, 19.049], [-1.296, 0.034, 19.05], [-4.497, 3.365, 19.052], [-4.496, 0.034, 19.051], [-7.703, 3.365, 19.051], [-7.703, 0.034, 19.049], [-2.897, 1.702, 19.936], [-2.897, 5.033, 19.936], [-6.098, 1.702, 19.936], [-6.098, -1.629, 19.935], [-9.308, 1.702, 19.933], [-9.308, -1.629, 19.933], [-1.298, 3.365, 20.826], [-1.296, 0.035, 20.828], [-4.497, 3.366, 20.831], [-4.496, 0.034, 20.83], [-7.703, 3.366, 20.826], [-7.702, 0.034, 20.823], [-2.898, 3.365, 21.723], [-2.895, 0.034, 21.724], [-6.097, 3.366, 21.72], [-6.096, 0.034, 21.715], [-9.308, 3.366, 21.714], [-9.308, 0.034, 21.707]]}, "structure_relaxed_in_r2scan": {"lattice_angstrom": [[0.0, 6.662, 0.0], [-9.616, -3.331, 0.0], [-1.828, -3.246, 37.255]], "species": ["Nb", "Nb", "Nb", "Nb", "Nb", "Nb", "B", "B", "B", "B", "B", "B", "B", "B", "B", "B", "B", "B", "Nb", "Nb", "Nb", "Nb", "Nb", "Nb", "Si", "Si", "Si", "Si", "Si", "Si", "Si", "Si", "Si", "Si", "Si", "Si", "Si", "Si", "Si", "Si", "Si", "Si", "Si", "Si", "Si", "Si", "Si", "Si", "Si", "Si", "Si", "Si", "Si", "Si", "Si", "Si", "Si", "Si", "Si", "Si", "Si", "Si", "Si", "Si", "Si", "Si", "Si", "Si", "Si", "Si", "Si", "Si", "Si", "Si", "Si", "Si", "Si", "Si", "Si", "Si", "Si", "Si", "Si", "Si", "Si", "Si", "Si", "Si", "Si", "Si", "Si", "Si", "Si", "Si", "Si", "Si", "Nb", "Nb", "Nb", "Nb", "Nb", "Nb", "B", "B", "B", "B", "B", "B", "B", "B", "B", "B", "B", "B", "Nb", "Nb", "Nb", "Nb", "Nb", "Nb", "B", "B", "B", "B", "B", "B", "B", "B", "B", "B", "B", "B", "Nb", "Nb", "Nb", "Nb", "Nb", "Nb", "B", "B", "B", "B", "B", "B", "B", "B", "B", "B", "B", "B", "Nb", "Nb", "Nb", "Nb", "Nb", "Nb", "B", "B", "B", "B", "B", "B", "B", "B", "B", "B", "B", "B"], "cartesian_positions_angstrom": [[-5.868, -1.711, -14.627], [-5.866, 1.619, -14.626], [-9.085, 1.622, -14.622], [-9.088, -1.714, -14.618], [-2.668, 1.625, -14.606], [-2.669, 4.948, -14.596], [-7.482, 3.281, -13.735], [-7.478, -0.042, -13.727], [-4.266, 3.284, -13.694], [-4.275, -0.045, -13.698], [-1.061, 3.285, -13.683], [-1.072, -0.045, -13.682], [-5.878, 3.281, -12.823], [-9.089, 3.281, -12.809], [-2.663, 3.286, -12.786], [-5.881, -0.046, -12.814], [-9.076, -0.044, -12.814], [-2.668, -0.041, -12.79], [-7.485, -1.748, -12.086], [-7.479, 1.646, -12.068], [-4.287, 4.939, -12.017], [-4.283, 1.633, -12.018], [-1.054, 1.621, -11.988], [-1.052, 4.95, -11.98], [-5.91, 3.301, -10.591], [-6.014, -0.056, -10.602], [-9.063, 3.294, -10.569], [-2.643, 3.281, -10.555], [-8.829, -0.062, -10.537], [-2.774, -0.041, -10.551], [-7.744, -0.035, -8.323], [-3.747, -0.031, -8.314], [-1.99, 3.307, -8.26], [-5.78, 3.314, -8.237], [-9.544, 3.309, -8.248], [-5.755, 1.061, -7.532], [-0.014, 4.417, -7.465], [-1.881, 1.092, -7.457], [-3.856, 4.436, -7.45], [-7.676, -2.222, -7.44], [-7.693, -2.221, -5.104], [-3.846, 4.442, -5.104], [-5.77, 1.11, -5.104], [0.0, 4.442, -5.104], [-1.923, 1.11, -5.104], [-5.77, -1.11, -4.318], [-1.923, 5.552, -4.318], [-3.846, 2.221, -4.318], [-7.693, 2.221, -4.318], [0.0, 2.221, -4.318], [-5.77, -1.11, -1.963], [-1.923, 5.552, -1.963], [-3.846, 2.221, -1.963], [-7.693, 2.221, -1.963], [0.0, 2.221, -1.963], [-3.846, 0.0, -1.178], [0.0, 6.662, -1.178], [-1.923, 3.331, -1.178], [-5.77, 3.331, -1.178], [-7.693, 0.0, -1.178], [-3.846, 0.0, 1.178], [0.0, 6.662, 1.178], [-1.923, 3.331, 1.178], [-5.77, 3.331, 1.178], [-7.693, 0.0, 1.178], [-1.923, 1.11, 1.963], [-7.693, -2.221, 1.963], [0.0, 4.442, 1.963], [-3.846, 4.442, 1.963], [-5.77, 1.11, 1.963], [-1.923, 1.11, 4.318], [-7.693, -2.221, 4.318], [0.0, 4.442, 4.318], [-3.846, 4.442, 4.318], [-5.77, 1.11, 4.318], [0.0, 2.221, 5.104], [-5.77, -1.11, 5.104], [-7.693, 2.221, 5.104], [-1.923, 5.552, 5.104], [-3.846, 2.221, 5.104], [-7.697, 2.214, 7.433], [-1.898, 5.56, 7.453], [-3.877, 2.226, 7.457], [-5.765, -1.083, 7.492], [-0.016, 2.252, 7.492], [-9.574, 3.348, 8.236], [-5.816, 3.343, 8.238], [-2.007, 3.355, 8.285], [-3.768, 0.017, 8.283], [-7.696, 0.033, 8.334], [-2.843, 3.375, 10.544], [-2.938, 0.05, 10.545], [-6.373, 0.066, 10.537], [-9.031, 0.051, 10.539], [-9.247, 3.366, 10.575], [-6.147, 3.36, 10.576], [-1.268, 1.707, 11.975], [-4.52, 5.038, 11.968], [-1.263, 5.043, 11.977], [-4.511, 1.714, 11.987], [-7.701, -1.653, 12.075], [-7.698, 1.749, 12.09], [-2.891, 3.372, 12.769], [-2.891, 0.044, 12.768], [-6.104, 0.043, 12.807], [-9.294, 0.043, 12.807], [-6.097, 3.378, 12.81], [-9.302, 3.379, 12.81], [-1.294, 0.046, 13.667], [-4.488, 3.374, 13.669], [-1.283, 3.374, 13.673], [-4.5, 0.042, 13.672], [-7.7, 0.041, 13.724], [-7.7, 3.38, 13.736], [-2.892, 5.041, 14.575], [-2.891, 1.709, 14.589], [-9.314, -1.623, 14.613], [-9.312, 1.71, 14.616], [-6.089, -1.624, 14.616], [-6.086, 1.709, 14.611], [-7.7, 0.041, 15.504], [-7.7, 3.374, 15.508], [-1.293, 3.374, 15.484], [-1.296, 0.042, 15.483], [-4.488, 3.375, 15.484], [-4.492, 0.041, 15.485], [-9.307, 0.042, 16.391], [-9.308, 3.37, 16.392], [-2.892, 3.374, 16.377], [-2.894, 0.041, 16.378], [-6.094, 3.376, 16.394], [-6.095, 0.041, 16.392], [-1.296, 1.706, 17.295], [-1.3, 5.041, 17.291], [-4.491, 1.708, 17.296], [-4.487, 5.034, 17.291], [-7.701, 1.708, 17.299], [-7.703, -1.63, 17.298], [-9.304, 0.042, 18.164], [-9.306, 3.372, 18.165], [-2.894, 3.37, 18.162], [-2.894, 0.041, 18.163], [-6.097, 3.372, 18.167], [-6.098, 0.04, 18.167], [-1.292, 3.372, 19.076], [-1.294, 0.04, 19.077], [-4.496, 3.373, 19.079], [-4.495, 0.039, 19.079], [-7.701, 3.37, 19.08], [-7.7, 0.04, 19.078], [-2.899, 1.708, 19.949], [-2.897, 5.035, 19.946], [-6.09, 1.703, 19.952], [-6.095, -1.625, 19.948], [-9.308, 1.704, 19.945], [-9.306, -1.621, 19.95], [-1.295, 3.368, 20.851], [-1.295, 0.041, 20.855], [-4.497, 3.37, 20.864], [-4.495, 0.041, 20.862], [-7.7, 3.37, 20.852], [-7.7, 0.041, 20.854], [-2.9, 3.37, 21.757], [-2.895, 0.041, 21.757], [-6.096, 3.371, 21.756], [-6.095, 0.041, 21.756], [-9.307, 3.371, 21.743], [-9.307, 0.038, 21.74]]}}], "notes_on_the_results": {"notes": ["the search could add or remove atoms at the chemical potentials given, as if from a reservoir, and the interface energy includes what that gained; had the two crystals been their only source, with pure elements left over, the same cells would give 2.21 J/m², or less if those elements reacted in turn"]}, "run_times": ["structure search with the learned potential PET-MAD, 5 runs (108 to 262 atoms): 546 to 1,425 s each on 16 vCPUs (AMD EPYC).", "r²SCAN relaxation in our DFT code (168 atoms): 180 s on 16 vCPUs (Intel Xeon).", "r²SCAN single point in our DFT code (168 atoms): 347 s on 16 vCPUs (AMD EPYC)."]}